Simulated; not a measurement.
{"step": "AlH(N(CH3)2)* → Al(N(CH3)2)* + H*", "face": "γ-TiAl(110)", "about": "Part of a network of reactions for the thermal atomic layer deposition of TiAl on itself. The slab was cut from the crystal at rev-vdW-DF2's lattice (a = 2.808, c = 4.064 Å), and is 8.4 Å thick, with its lowest 57% of atoms held and Al outermost. Its indices are those of the usual four-atom cell, whose a is √2 times that one. In rev-vdW-DF2 it had the lowest surface energy, by only 1 to 3%, of 8 endings of 5 low-index faces that aren't polar, each in its smallest cell, at chemical potentials midway between those of the film's equilibria with its two neighbouring solids. In rev-vdW-DF2's tests of this slab with Cl, CO and an adatom, a finer k-mesh than the energies' moved an energy of adsorption by up to 0.02 eV (1.3%), a wider cell (where the site was the same) by 0.02 eV (1.4%), and more held layers by 0.09 eV (6.0%), where the percentages are of those energies' mean size. The film is taken to be this form of the crystal, though it may grow in another, or be amorphous. The clean slab has no moment in rev-vdW-DF2, but r²SCAN+rVV10 has a magnetic state that is 5 meV an atom lower, which isn't used.", "method": "Plane-wave PAW DFT in our DFT code. rev-vdW-DF2 made the structures and vibrations, from starts that learned potentials proposed, and r²SCAN+rVV10, optB88-vdW and RPBE are single points on those structures. optB88-vdW is close kin to rev-vdW-DF2, so their agreement shows little, and RPBE has no dispersion, so it binds large fragments too weakly. A star marks what is adsorbed. Each fragment is alone in its cell on a clean face, where a film that grows is crowded and rough. Energies are electronic, with no zero-point energy unless they say so. The slab is Al48Ti36, with its lowest 48 atoms held, in a cell of 1.37 nm² by 25 Å, with a dipole correction. Its k-mesh is 2×2 shifted for structures and 3×3 for energies, which are extrapolated from a Gaussian smearing of 0.2 eV. Each energy had a search for lower electronic states. rev-vdW-DF2's also tested for a magnet, and the other methods have spin only where it found one. Wavenumbers are with the slab held still, so by the reduced mass the stretch of a bond to one of its atoms is too low, by up to about half where that atom is much the lighter. Reactants and products are each at their lowest found, and apart, from runs that aren't among those timed here. Atoms count as bonded within 1.22 times the sum of their covalent radii plus 0.1 Å, and hollows of different stacking aren't told apart.", "search": "The learned potential PET-MAD began 18 scans and 40 guesses with the bonds half made, and refined the lowest, which it also tried at 24 other places. Another learned potential climbed from 32 copies of the lowest tops. A second search began from a low pose of AlH(N(CH3)2)* that DFT had relaxed, and DFT also tried pulling that apart. DFT tried 4 of the lowest paths, and a lower one may exist. Moves between sites and conformers are taken to be faster than the step. One calculator jumped between all these structures, which is the likely cause of any warning on its trajectory's energy.", "known_errors": ["Against 15 barriers of small molecules on Ru, Rh, Ir and NiAl, derived from measurements (three are those of functionals that match molecular beams, one of them RPBE), the mean absolute error was 0.41 eV (46% of the mean size) in rev-vdW-DF2, 0.50 (55%) in r²SCAN+rVV10, 0.35 (39%) in optB88-vdW and 0.16 (18%) in RPBE. On average rev-vdW-DF2 put the 7 from the gas 0.56 eV (77%) too low, the 5 splittings on the surface 0.29 eV (31%) too low and the 3 recombinations 0.28 eV (22%) too high. In rev-vdW-DF2, 29 differences between them of over 0.2 eV (0.87 on average) were 58% off, and 86% had the right sign. So rev-vdW-DF2 missed our pass mark (0.2 eV and 25%, with differences under 50% off and 85% right in sign). RPBE met it. Trends between faces are barely tested. No measured case had a halogen, a precursor or a large ligand, or was on Mo or a silicide.", "In all 26 whole reactions that were checked against tabulated enthalpies (of metal halides, carbonyls and RuO₄), all four methods put the way from the gaseous precursor to the film too far uphill, by a mean 1.6 to 1.9 eV a molecule (47% to 57% of the mean size). Their spread doesn't show this error, and how it's shared among the steps is unknown.", "A random 162 steps were searched again on PET-MAD alone, about three times as hard and from another seed. In rev-vdW-DF2 its top was over 0.1 eV lower (about 14% of a typical barrier) in 24, and that much higher in 11. Only 10 of the lower ones were converged saddles that lead to the products, and those were at most 0.5 eV lower.", "As a test of the program alone, VASP made r²SCAN+rVV10 single points on the same structures for 1099 steps of smaller fragments without spin. Its barriers differed from our DFT code's by a mean 0.004 eV (0.6% of their mean size), and by at most 0.03."], "outcome": "On the lowest proposed path DFT found no saddle, and its start relaxed straight to the products. The top is no stationary point: DFT relaxed it with its reacting coordinates held where PET-MAD's path was highest, and with springs on any other bond within the adsorbate that was about to part.", "top_above_the_reactants_eV": {"r²SCAN+rVV10": 0.3, "optB88-vdW": 0.3, "RPBE": 0.4}, "reaction_energy_eV": {"rev-vdW-DF2": -0.07, "r²SCAN+rVV10": -0.08, "optB88-vdW": -0.01, "RPBE": 0.01, "range": "0.09 eV, of values near zero (0.07 eV without RPBE)", "signs": "too near zero to tell"}, "rates": {"about": "By transition-state theory, at kT/h over the highest in free energy of the top and the two sides, with no tunnelling, diffusion or count of equivalent paths. Where two fragments meet, a constant is per site, and is to be multiplied by both coverages. The adsorbate's atoms vibrate harmonically on a rigid slab, with imaginary modes and those under 50 cm⁻¹ raised to that, which understates the entropy of what is loosely bound.", "°C": [200, 300, 400], "forward": {"rev-vdW-DF2_zero_point_change_to_the_top_eV": 0.02, "rev-vdW-DF2_prefactor_over_the_top_at_300_°C_per_s": "1.4e+12", "log10_rate_constant_per_s": {"rev-vdW-DF2": [9.2, 9.7, 10.1], "r²SCAN+rVV10": [8.8, 9.3, 9.7], "optB88-vdW": [8.8, 9.3, 9.7], "RPBE": [7.7, 8.5, 9.0], "range": [1.5, 1.2, 1.1], "range_without_RPBE": [0.4, 0.4, 0.4]}}, "backward": {"rev-vdW-DF2_zero_point_change_to_the_top_eV": 0.01, "rev-vdW-DF2_prefactor_over_the_top_at_300_°C_per_s": "2.4e+12", "log10_rate_constant_per_s": {"rev-vdW-DF2": [8.8, 9.4, 9.9], "r²SCAN+rVV10": [8.2, 8.9, 9.5], "optB88-vdW": [9.0, 9.6, 10.0], "RPBE": [8.1, 8.9, 9.4], "range": [0.9, 0.7, 0.6], "range_without_RPBE": [0.8, 0.7, 0.5]}}}, "in_rev-vdW-DF2": {"apart": {"AlH(N(CH3)2)*": "Al to 4 Al and 1 Ti; N to 1 Al", "Al(N(CH3)2)*": "Al to 4 Al and 1 Ti; N to 1 Al", "H*": "H to 1 Al and 2 Ti"}, "along_the_path": {"top": {"eV_against_the_top_on_the_structures_mesh": 0.0, "parting_Al1–H11_Å": 2.06, "bonded": "Al to 4 Al and 1 Ti; N to 1 Al; H to 1 Al and 2 Ti"}, "after": {"eV_against_the_top_on_the_structures_mesh": -0.02, "parting_Al1–H11_Å": 2.2, "bonded": "Al to 4 Al and 1 Ti; N to 1 Al; H to 1 Al and 2 Ti"}}, "at_the_top": {"bonds_to_the_slab_Å": {"Al1–Ti(s)": [2.58], "Al1–Al(s)": [2.73, 2.77, 2.86, 2.93], "N6–Al(s)": [2.09], "H11–Ti(s)": [1.86, 1.89], "H11–Al(s)": [1.86]}, "own_bonds_Å": {"Al1–N6": 1.99, "C2–N6": 1.48, "N6–C7": 1.48}, "bader_charge_e": -1.2, "bader_charges_e": {"Al1": 0.53, "C2": 0.29, "N6": -1.48, "C7": 0.28}, "work_function_eV": {"clean": 4.29, "with_it": 3.7}, "d_band_centre_of_the_bonded_atoms_when_clean_eV": 1.13, "largest_move_of_a_slab_atom_Å": 0.36, "wavenumbers_cm-1": "81 90 107 168 192 222 231 249 268 327 393 491 684 882 1016 1074 1092 1135 1200 1247 1257 1385 1410 1416 1434 1437 1454 2900 2905 2954 2965 2980 2999", "structure_Å": "Al1 0.00 0.00 1.15; C2 -2.21 -0.43 3.05; H3 -3.05 -1.08 3.35; H4 -1.67 -0.12 3.95; H5 -2.63 0.47 2.57; N6 -1.32 -1.14 2.11; C7 -0.78 -2.34 2.80; H8 -1.60 -3.02 3.08; H9 -0.24 -2.06 3.71; H10 -0.10 -2.89 2.13; H11 -0.43 -1.52 -0.17; Ti(s) -0.10 -0.19 -1.42; Al(s) -2.23 -1.56 0.28; Al(s) 2.22 -1.56 0.02; Al(s) -2.13 1.29 -0.07; Al(s) 2.20 1.19 0.05; Ti(s) -0.02 -2.96 -1.34"}}, "notes": ["Another path has a saddle in rev-vdW-DF2, at +0.12 eV from this top."], "run_times": ["a search for a fragment's poses with the learned potential PET-MAD (95 atoms): 802 s on 16 vCPUs (AMD EPYC).", "a search for a step's saddles with the learned potential PET-MAD, 2 runs (95 atoms): 572 to 1,077 s each on 16 vCPUs (Intel Xeon).", "rev-vdW-DF2 search for a saddle and its ends in our DFT code, with the learned potential PET-MAD choosing the steps, 4 runs (95 atoms): 574 to 1,041 s each on 16 vCPUs (AMD EPYC, Intel Xeon).", "rev-vdW-DF2 relaxation of a slab in our DFT code (84 atoms): 24 s on 16 vCPUs (AMD EPYC).", "rev-vdW-DF2 single point on a slab in our DFT code, with a search for lower electronic states, 3 runs (84 to 95 atoms): 22 to 265 s each on 16 vCPUs (AMD EPYC).", "r²SCAN+rVV10 single point on a slab in our DFT code, with a search for lower electronic states, 2 runs (84 to 95 atoms): 85 to 161 s each on 16 vCPUs (AMD EPYC).", "optB88-vdW single point on a slab in our DFT code, with a search for lower electronic states, 2 runs (84 to 95 atoms): 35 to 48 s each on 16 vCPUs (AMD EPYC).", "RPBE single point on a slab in our DFT code, with a search for lower electronic states, 2 runs (84 to 95 atoms): 26 to 102 s each on 16 vCPUs (AMD EPYC, Intel Xeon).", "searches for saddles and their ends with a learned potential, and not DFT (95 atoms): 35 s on one shared H100.", "rev-vdW-DF2 force constants of an adsorbate by finite differences in our DFT code, 2 runs (95 atoms): 517 to 1,328 s each on 16 vCPUs (AMD EPYC, Intel Xeon)."]}